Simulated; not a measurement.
{"formula": "Sr2Mg(BO3)2", "space_group": "R-3m", "property": "Seebeck coefficient against doping and temperature", "of": {"carriers": "electrons"}, "method": {"name": "Boltzmann equation at a constant relaxation time, on r²SCAN's bands with spin–orbit coupling", "program": "The DFT code and BoltzTraP2 26.3.1", "known_error": "In our only tests with gaps over 1 eV in r²SCAN, on three oxides and TiCoSb, whose gaps reach 2.2 eV, it fell short of all 14 measured coefficients, typically by a third."}, "notes": ["BoltzTraP2 interpolated the bands from 98 k-points that symmetry leaves distinct, and misses further points near the edges by about 1 meV.", "Each mass is that of one parabolic band with as many electrons and the same conductivity or Seebeck coefficient.", "The values without an axis are for grains of all orientations side by side.", "While one sign of carrier conducts, the coefficient depends on how the relaxation time changes with energy, and not on its length. The second set of values has scattering in proportion to the density of states, which in doped crystals missed measurements by more, nearly always falling short, and sometimes had the wrong sign.", "The highest power factor is sought among the dopings of 10¹⁷ to 10²¹ per cm³ that give the coefficient the carriers' own sign, and leave the Fermi level within 0.5 eV of the gap.", "Doping only moves the Fermi level in the static crystal's bands, which is crude at 10²¹ per cm³. Phonon drag and polarons are left out, and whether the crystal can be so doped or so heated isn't calculated.", "The remaining notes are on the crystal's structure and ground state.", "The gap in r²SCAN is typically 20 to 30% too narrow, by our tests."], "caution": "Some of these results are doubtful; see the notes after them.", "values": {"net_doping_per_cm3": [1e+18, 1e+19, 1e+20, 1e+21], "seebeck_coefficient_microvolt_per_K": {"300 K": [-415, -224, -75, null], "600 K": [-507, -311, -135, null], "900 K": [-563, -366, -181, -68]}, "seebeck_coefficient_with_scattering_by_density_of_states_microvolt_per_K": {"300 K": [-363, -177, -46, null], "600 K": [-454, -259, -91, null], "900 K": [-505, -309, -127, 0]}, "seebeck_coefficient_by_axis_microvolt_per_K": {"a": {"300 K": [-413, -222, -73, null], "600 K": [-503, -307, -131, null], "900 K": [-556, -359, -174, -55]}, "c": {"300 K": [-416, -225, -77, null], "600 K": [-510, -315, -140, null], "900 K": [-569, -372, -188, -77]}}, "conductivity_over_relaxation_time_1e18_per_ohm_m_s": {"300 K": [0.053, 0.53, 5.0, null], "600 K": [0.051, 0.51, 4.8, null], "900 K": [0.048, 0.48, 4.6, 33]}, "conductivity_over_relaxation_time_by_axis_1e18_per_ohm_m_s": {"a": {"300 K": [0.04, 0.39, 3.6, null], "600 K": [0.037, 0.37, 3.4, null], "900 K": [0.034, 0.34, 3.2, 20]}, "c": {"300 K": [0.081, 0.81, 7.8, null], "600 K": [0.079, 0.79, 7.7, null], "900 K": [0.076, 0.76, 7.4, 60]}}, "fermi_level_above_the_conduction_band_bottom_eV": {"300 K": [-0.06, 0.01, 0.13, null], "600 K": [-0.17, -0.05, 0.12, null], "900 K": [-0.31, -0.13, 0.08, 0.49]}, "conductivity_mass_in_electron_masses": {"300 K": [0.53, 0.53, 0.56, null], "600 K": [0.55, 0.56, 0.58, null], "900 K": [0.58, 0.59, 0.61, 0.84]}, "seebeck_mass_in_electron_masses": {"300 K": [0.54, 0.54, 0.56, null], "600 K": [0.56, 0.56, 0.57, null], "900 K": [0.57, 0.57, 0.59, 0.78]}, "highest_power_factor_over_relaxation_time_1e10_W_per_m_K2_s": {"300 K": 3.2, "600 K": 8.9, "900 K": 16}, "doping_at_that_power_factor_per_cm3": {"300 K": 4e+19, "600 K": 1e+20, "900 K": 2e+20}, "seebeck_coefficient_at_that_power_factor_microvolt_per_K": {"300 K": -129, "600 K": -135, "900 K": -133}, "gap_of_these_bands_eV": 5.19}, "structure": {"cell": {"a": 5.189, "c": 15.957}, "sites": [["Sr", "6c", 0, 0, 0.2207], ["Mg", "3a", 0, 0, 0], ["B", "6c", 0, 0, 0.4145], ["O", "18h", 0.1534, 0.8466, 0.5858]], "relaxed_in": "r²SCAN", "starting_structure": "a calculated one from the Open Quantum Materials Database"}, "ground_state": {"method": "r²SCAN", "program": "dft", "energy_above_hull_meV_per_atom": 14, "magnetic_order": "none"}, "notes_on_the_results": {"notes": ["The bands have a gap of 5.19 eV, against a gap of 5.19 eV without spin–orbit coupling.", "Within 0.3 eV of their bottom, the conduction bands have minima at Γ (one valley).", "A null Seebeck coefficient at one doping is where the Fermi level would lie over 0.5 eV beyond the gap, which wasn't calculated.", "The remaining notes are on the crystal's structure and ground state.", "The crystal lies 14 meV per atom above another structure of this formula, a measured one (COD 2215221) in space group C2/m."]}, "run_times": {"this_property": ["r²SCAN+SOC single point with band energies, 3 runs (11 atoms, 108 k-points): from 9 s (bands at 22 k-points) to 18 s (bands at 44 k-points) on 16 vCPUs (Intel Xeon), summing to 39 s.", "BoltzTraP2, band interpolation and Boltzmann transport (11 atoms, 11 bands, 98 irreducible k-points): 8 s on 4 vCPUs (AMD EPYC).", "BoltzTraP2, band interpolation and search for valleys (11 atoms, 11 bands, 98 irreducible k-points): 3 s on 4 vCPUs (AMD EPYC).", "Together these used 11 vCPU-minutes."]}}